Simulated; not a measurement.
{"formula": "Ca2MnSbO6", "space_group": "P-1", "property": "magnetic ground state among collinear orders", "method": {"name": "r²SCAN+U (U = 1.7 eV on Mn)", "program": "dft", "known_error": "On oxides and halides with a U in our tests, it told rightly whether a magnet has a net moment or is an antiferromagnet in 158 of 184, missed measured ordered moments by 0.3 μB on average, and gave an order to 10 of 11 that really have none. Its competing phases and elements may have used any of our builds. Put on one zero, their energies agreed within 0.13 meV per atom in nine of ten, but about one magnetic run in fifty ended in another state."}, "notes": ["The moments are spins alone, and a site's is that within a sphere whose radius is about 0.4 of its atom's shortest bond.", "A label such as Mn1 counts that element's sites, in the structure's order.", "The values with spin–orbit coupling rest on a further run, with no atom moved and the spins started along c. All the others leave it out.", "In our tests on oxides, the gap in r²SCAN with a U missed measured ones by 0.5 eV on average, and was about as often too wide as too narrow."], "caution": "Some of these results are doubtful; see the notes after them.", "values": {"magnetic_order": "antiferromagnetic", "kind_of_order_is_decided_in_this_method": true, "net_moment_μB_per_formula_unit": 0.0, "site_moments_μB": {"Mn1": [3.35, -3.35], "Mn2": [3.34, -3.34], "O2": [0.04, -0.04], "O3": [0.04, -0.04]}, "with_spin_orbit": {"sizes_of_spin_moments_μB": {"Mn": 3.35}}, "without_it_on_the_same_k_points": {"sizes_of_spin_moments_μB": {"Mn": 3.35}}, "list_of_orders": [{"order": "the ground state's order (spins opposed in none of the Mn1–Mn2 pairs at 5.36 Å, all of the Mn1–Mn1 pairs at 5.50 Å and all of the Mn1–Mn2 pairs at 5.54 Å)", "energy_meV_per_magnetic_atom": -2.7}, {"order": "spins opposed in half of the Mn1–Mn2 pairs at 5.36 Å, all of the Mn1–Mn1 pairs at 5.50 Å and none of the Mn1–Mn2 pairs at 5.54 Å", "energy_meV_per_magnetic_atom": -1.3}, {"order": "spins opposed in half of the Mn1–Mn2 pairs at 5.36 Å, none of the Mn1–Mn1 pairs at 5.50 Å and none of the Mn1–Mn2 pairs at 5.54 Å", "energy_meV_per_magnetic_atom": -0.7}, {"order": "parallel spins", "energy_meV_per_magnetic_atom": 0}, {"order": "spins opposed in all of the Mn1–Mn2 pairs at 5.36 Å, none of the Mn1–Mn1 pairs at 5.50 Å and all of the Mn1–Mn2 pairs at 5.54 Å", "energy_meV_per_magnetic_atom": 1.0}]}, "structure": {"cell": {"a": 5.502, "b": 5.644, "c": 7.573, "alpha": 89.55, "beta": 89.63, "gamma": 85.88}, "sites": [["Ca", "2i", 0.0021, 0.5518, 0.2498], ["Ca", "2i", 0.4838, 0.0514, 0.249], ["Mn", "1a", 0, 0, 0], ["Mn", "1h", 0.5, 0.5, 0.5], ["Sb", "1b", 0, 0, 0.5], ["Sb", "1e", 0.5, 0.5, 0], ["O", "2i", 0.0935, 0.0288, 0.7537], ["O", "2i", 0.184, 0.2772, 0.4508], ["O", "2i", 0.219, 0.3143, 0.0438], ["O", "2i", 0.2961, 0.802, 0.0469], ["O", "2i", 0.3027, 0.7921, 0.4493], ["O", "2i", 0.4085, 0.5343, 0.7455]], "relaxed_in": "r²SCAN+U (U = 1.7 eV on Mn)", "starting_structure": "a calculated one from the Materials Project"}, "ground_state": {"method": "r²SCAN+U", "program": "dft", "energy_above_hull_meV_per_atom": 0}, "notes_on_the_results": {"notes": ["By their coarse meshes of k-points, the list's energies can be several meV off.", "Spins are parallel out to 5.36 Å, and opposed in all of the Mn1–Mn1 pairs at 5.50 Å and in all of the Mn2–Mn2 pairs at 5.50 Å. The spins form alternating (110) layers, 4.1 Å apart.", "This is the lowest state found from 12 collinear starts. The list's distances and energies, per Mn, are from rougher runs with fewer k-points, on the structure relaxed from parallel spins. With the full k-points, and relaxed only where that promised a gain, this state lies 2.7 meV per Mn below parallel spins. Relaxing this order promised next to no gain, so its structure is the one to which the parallel start relaxed. The list leaves out further states, from −0.4 up.", "The electrons with a U may settle in several states, and this is the lowest that a search found in this cell."]}}